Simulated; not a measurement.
{"formula": "Ag2ZnSn", "space_group": "P4/mmm", "property": "Bader charges", "method": {"name": "r²SCAN, with Bader's analysis of the density", "program": "our DFT code", "known_error": "In our tests on over 100 crystals, our DFT code's and VASP's mean charges of an element differed by 0.01 e in the median, and by about 0.3 e at most, in perchlorates, where our DFT code's match a calculation with all the electrons."}, "notes": ["A Bader charge is not an oxidation state: in a salt it's usually smaller, and in an alloy it also counts how the atoms share the space.", "Our own script averages the atoms' charges, and gives any maximum of the density on a bond between two like atoms of a non-metal or metalloid to those atoms.", "Electrons between the atoms, as in an electride, count as an atom's unless the density has a maximum there.", "The values leave out spin–orbit coupling.", "The remaining notes are on the crystal's structure and ground state.", "r²SCAN puts grey tin, the reference for Sn, about 0.1 eV per atom too far below white tin, the metal (against the real difference in Mehl et al., arXiv:2010.07168). So a metal's formation energy can be about 0.1 eV too high for each Sn atom, as our fit to measured intermetallics also finds, with a wide scatter. That changes its energy above the hull only where elemental Sn is a competing phase."], "caution": "The crystal's structure or ground state is in some doubt; see the notes after the results.", "structure": {"cell": {"a": 2.985, "c": 8.478}, "sites": [["Ag", "2g", 0, 0, 0.2085], ["Zn", "1c", 0.5, 0.5, 0], ["Sn", "1d", 0.5, 0.5, 0.5]], "relaxed_in": "r²SCAN", "starting_structure": "a calculated one from the Alexandria database"}, "values": {"mean_charges_e": {"Ag": -0.18, "Zn": 0.29, "Sn": 0.06}, "mean_basin_volumes_Å3": {"Ag": 19.2, "Zn": 13.6, "Sn": 23.5}}, "ground_state": {"method": "r²SCAN", "program": "our DFT code", "energy_above_hull_meV_per_atom": 122, "magnetic_order": "none"}, "notes_on_the_results": {"notes": ["The remaining notes are on the crystal's structure and ground state.", "The crystal's relaxation moved far from the starting structure."]}, "run_times": {"this_property": ["Our DFT code, r²SCAN single point with Bader charges (4 atoms, 2,700 k-points): 11 s on 4 vCPUs (AMD EPYC)."]}}